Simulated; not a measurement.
{"formula": "MgMn2GaO6", "space_group": "P1", "property": "band gap", "method": {"name": "HSE06, without phonons or spin–orbit coupling", "program": "dft", "known_error": "In our tests on 44 magnetic insulators of 3d metals, HSE06 missed the measured gap, mostly an edge of absorption, by 0.7 eV on average, and was usually too wide."}, "notes": ["The least direct gap is taken within one spin.", "HSE06's band edges were sought on its k-mesh, at points where the ground state's bands lie at or near their edges, and where its own levels pointed to a narrower gap. So a place that symmetry doesn't fix is usually taken from those bands, and is only rough.", "HSE06 can hold up moments and open a false gap in a compound that is really a metal, as many with one d electron or a mixed valence are.", "Coordinates of k are in the reciprocal axes of the conventional cell.", "The remaining notes are on the crystal's structure and ground state.", "r²SCAN+U can choose the wrong magnetic order, or give one to a crystal that really has none."], "caution": "The crystal's structure or ground state is in some doubt; see the notes after the results.", "values": {"band_gap_eV": 1.14, "gap_type": "indirect", "valence_top_at": "zone-boundary point k = (0, 0.5, 0.5)", "conduction_bottom_at": "zone-boundary point k = (0, 0.5, 0)", "least_direct_gap_eV": 1.53, "least_direct_gap_at": "near k = (0.04, 0.37, 0.14)", "sizes_of_the_largest_moments_within_atomic_spheres_μB": {"Mn": 3.33}}, "structure": {"cell": {"a": 4.923, "b": 5.014, "c": 5.272, "alpha": 63.24, "beta": 89.88, "gamma": 61.14}, "sites": [["Mg", "1a", 0, 0, 0], ["Mn", "1a", 0.2094, 0.579, 0.617], ["Mn", "1a", 0.7154, 0.5667, 0.1311], ["Ga", "1a", 0.5073, 0.9841, 0.5192], ["O", "1a", 0.1256, 0.0507, 0.3478], ["O", "1a", 0.3115, 0.1129, 0.8124], ["O", "1a", 0.43, 0.4586, 0.34], ["O", "1a", 0.5849, 0.4854, 0.8321], ["O", "1a", 0.8154, 0.7589, 0.3386], ["O", "1a", 0.9238, 0.7484, 0.8286]], "relaxed_in": "r²SCAN+U (U = 1.7 eV on Mn)", "starting_structure": "a calculated one from the Alexandria database"}, "ground_state": {"method": "r²SCAN+U", "program": "dft", "energy_above_hull_meV_per_atom": 44, "band_gap_eV": 0.0, "magnetic_order": "ferromagnetic", "kind_of_order_is_decided_in_this_method": false}, "notes_on_the_results": {"notes": ["Both edges belong to the majority spin.", "The structure was relaxed as a metal's, since r²SCAN+U leaves it no gap.", "The remaining notes are on the crystal's structure and ground state.", "The gap depends on the magnetic order: on the k-points of the final runs in r²SCAN+U, an order with opposed spins at +5.9 meV per Mn has a gap of about 0.5 eV, where the given order has none.", "The crystal comes out as a metal with its U, which suits insulators: a U favours moments, and an order of charges or orbitals that would open a gap can be missed."]}, "run_times": {"this_property": ["HSE06 single point with band energies, 4 runs (10 atoms, 180 k-points, spin-polarised): from 73 s (bands at 14 k-points) to 93 s (bands at 7 k-points) on 16 vCPUs (AMD EPYC), summing to 5.5 min."]}}